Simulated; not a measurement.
{"formula": "ZnTe", "space_group": "F-43m", "property": "point defect", "of": {"defect": "C on Te's site"}, "method": {"name": "r²SCAN+rVV10 supercell at one k-point, searched from several starting structures in PBEsol, corrected for its size, and set against HSE06's band edges, with the energies of the states that are stable or nearly so from a larger supercell of 128 atoms", "program": "VASP 6.6.1, with our DFT code for the band edges and the permittivity, and pydefect 0.10.1 for the correction", "known_error": "This sort of defect wasn't checked systematically, but donors' levels deeper than 0.1 eV were 0.4 eV from measured ones on average, and anion vacancies' 0.6 eV; formation energies were 0.5 eV off for Schottky and Frenkel pairs, nearly all in halides, and a like calculation of neutral oxygen vacancies was 0.8 eV off; those tests had no larger supercell."}, "notes": ["Charges from 0 to −2 were calculated, in a supercell of 54 atoms whose images lie 12.9 Å apart. There, at one mean-value k-point, away from Γ, VASP relaxed ten defect structures with PBEsol, and then, with r²SCAN+rVV10, the best at each charge that the defect held. A relaxation stops, often at its first step in the second functional, once it is predicted to gain under 4 meV more in the first or 8 meV in the second, and that gain is counted. One that runs out of steps may have up to 50 meV left. The size correction (after Kumagai and Oba) uses a static permittivity of 10.3.", "Only the nearest neighbours are listed, so longer bonds may be left out.", "The remaining notes are on the crystal's structure and ground state.", "The gap in r²SCAN+rVV10 is typically 20 to 30% too narrow, by our tests.", "With spin–orbit coupling a gap in r²SCAN+rVV10 is usually too narrow, so it needn't be nearer the real one than the gap without."], "caution": "Some of these results are doubtful; see the notes after them.", "values": {"host_band_gap_eV": 2.32, "stable_charges": [0, -1, -2], "further_charges_may_be_stable": true, "transition_levels": [{"charges": "0/-1", "above_valence_band_eV": null, "below_conduction_band_eV": null}, {"charges": "-1/-2", "above_valence_band_eV": 0.4, "below_conduction_band_eV": 1.92}], "formation_energy_with_fermi_level_at_valence_band_top_eV": {"0": null, "-1": 4.8, "-2": 5.2}, "formation_energy_with_fermi_level_in_mid_gap_eV": 2.88, "growth_for_these_energies": {"favours_the_defect": "most", "chemical_potentials_from_elements_at_0_K_eV": {"C": 0.0, "Te": -1.07}, "in_equilibrium_with": ["elemental C", "elemental Zn"]}, "unpaired_electrons": {"-1": 1, "-2": 0}}, "structure": {"cell": {"a": 6.082}, "sites": [["Zn", "4a", 0, 0, 0], ["Te", "4c", 0.25, 0.25, 0.25]], "relaxed_in": "r²SCAN+rVV10", "starting_structure": "a measured one from the Crystallography Open Database"}, "ground_state": {"method": "r²SCAN+rVV10", "program": "our DFT code", "energy_above_hull_meV_per_atom": 0, "magnetic_order": "none"}, "notes_on_the_results": {"notes": ["Aligned by the mean electrostatic potential, HSE06's valence-band top lies 0.26 eV below r²SCAN+rVV10's, and its conduction-band bottom 0.22 eV above r²SCAN+rVV10's, whose gap is 1.84 eV with the supercell's settings. These values leave out spin–orbit coupling, which narrows the ground state's gap by 0.28 eV. Unless it is said below, a deep level stays put while those edges move, so its depth changes by that edge's shift.", "With r²SCAN+rVV10, VASP also relaxed the states that are stable or nearly so in a larger supercell, of 128 atoms whose images lie 17.2 Å apart, and corrected them likewise. That changed their energies by −0.01 eV at −1 and −0.08 eV at −2. The results include those changes, while the structures, the relaxation that follows a capture and any other state's energy are the first cell's. Counting from the valence-band top, the first cell alone gave (0/−1) not settled; (−1/−2) at 0.46 eV.", "The level (0/−1) isn't given: a further hole may well be held like the one before it, but this method can't show how deeply. It isn't known whether the defect can turn positive. At a charge of −1 the hole has a wide orbital made of the band's own states, so that hole's energy is counted from the valence-band top, and moves with it from r²SCAN to HSE06.", "At a charge of −2, it has 4 Zn at 1.97 Å, where Te had 4 Zn at 2.63 Å. At a charge of −1, with one unpaired electron, it has 4 Zn at 1.98 Å, where Te had 4 Zn at 2.63 Å.", "At a charge of 0 it or the atoms near it can rearrange, but the best such structure that was found misses being stable by 0.49 eV where it comes nearest: it has 3 Zn at 2.00 Å and 1 Te at 2.31 Å, where Te had 4 Zn at 2.63 Å (of which 1 Zn is now 4.04 Å away), and lies 1.1 Å off the site, and one Te atom has moved 0.9 Å towards the defect's site.", "The following capture's numbers are only for information, and aren't settled, since a carrier has a wide orbital, which so small a cell confines. At a charge of −1 the defect can capture an electron from the conduction-band bottom, which frees 1.93 eV. The atoms then move, by 0.8 amu^½ Å in mass-weighted distance, and give 0.06 eV to phonons, so the emission peaks at 1.86 eV. Of that relaxation, 0.05 eV is the correction for the cell's size, mostly for the ions' polarisation beyond it. The motion and its forces are only those within the cell. They relax too little within the cell for the phonons' energy to be told from noise, but by a classical estimate the band is 0.13 eV wide at half its height at 300 K. As it came, that energy is 32 meV, for a Huang–Rhys factor of 2.0, which is only for information. The two states' parabolas cross 13.8 eV up, which is the classical barrier to capture without light. Any error in HSE06's gap passes into these energies.", "These further numbers aren't settled. By r²SCAN+rVV10's own states, at 0, −1 and −2, (0/−1) lies 0.42 eV inside the valence band. A carrier in a wide orbital is counted from its band edge there, and moves with it from r²SCAN to HSE06. The energy of so spread a hole depends on the cell. At its one k-point, the perfect crystal's highest filled level lies 0.08 eV below the valence-band top.", "These numbers aren't settled, and are only for information. With the Fermi level at the valence-band top, the formation energy came out at 4.73 eV or less at a charge of 0. A bound isn't a run's energy, but that of the next charge with a weakly bound carrier added.", "The functionals r²SCAN+rVV10, HSE06 and DD-RSH-CAM agree that this defect can turn negative (an acceptor level), and that it is stable at a charge of 0, −1 and −2. A level counts here however deep it is, and needn't dope the crystal. Further charges may be stable in each. No level has a value in two of them. These results aren't independent: each hybrid starts from r²SCAN+rVV10's structures and spins and tries no other charge, and r²SCAN+rVV10 takes HSE06's band edges."]}, "run_times": {"this_property": ["Our DFT code, r²SCAN single point, 2 runs (2 atoms): 4 s (6×6×6 k-mesh) and 5 s (9×9×9 k-mesh) on 4 vCPUs (AMD EPYC).", "Our DFT code, r²SCAN single point with band energies, 3 runs (2 atoms): from 3 s (6×6×6 k-mesh, bands at 9 k-points) to 4 s (6×6×6 k-mesh, bands at 45 k-points) on 4 vCPUs (AMD EPYC), summing to 10 s.", "Our DFT code, HSE06 single point with band energies (2 atoms, 6×6×6 k-mesh, bands at 3 k-points): 14 s on 16 vCPUs (AMD EPYC).", "Our DFT code, r²SCAN DFPT Γ-point phonons, permittivity and Born charges with their ground state (2 atoms, 7×7×7 k-mesh, further k-points of its own for the field's response): 13 s on 4 vCPUs (AMD EPYC).", "pydefect, finite-size charge corrections, 13 runs: 1 to 3 s each on 4 vCPUs, summing to 29 s.", "Its runs, timed or not, include those on the perfect crystal, and any on an element, but not those behind its hull of competing phases."]}}